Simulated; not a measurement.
{"formula": "ZnAlBS4", "space_group": "I-4", "property": "dielectric response", "method": {"name": "r²SCAN perturbation theory, at 0 K", "program": "dft", "known_error": "In our tests against measurements, in r²SCAN, electronic permittivities of main-group and closed-shell compounds were typically 4% too high (65 crystals), and static ones under 20 were 4% off (85, mostly measured at room temperature)."}, "notes": ["The indices and the reflectance, at normal incidence, hold well below the gap and above the vibrations, and the polarisability is by Clausius and Mossotti's relation. A single permittivity is a mean over directions, and the single index and the reflectance follow from the mean electronic permittivity. The principal indices are listed lowest first, and the birefringence is their spread.", "Tensors have x along a and y in the plane of a and b, and a Born tensor is that of the atom at its site's listed position, with a row for each direction of the field.", "The listed frequencies are harmonic, at Γ and transverse, with each degenerate set given once. Stability away from Γ wasn't calculated.", "The static permittivity is for a cell that keeps its shape, so it leaves out any part from a piezoelectric strain.", "The remaining notes are on the crystal's structure and ground state.", "The gap in r²SCAN is typically 20 to 30% too narrow, by our tests."], "caution": "Some of these results are doubtful; see the notes after them.", "values": {"static_permittivity": 7.72, "electronic_permittivity": 5.15, "ionic_permittivity": 2.57, "refractive_index": 2.27, "principal_refractive_indices": [2.267, 2.267, 2.274], "birefringence": 0.006, "reflectance_below_the_gap": 0.151, "electronic_polarisability_Å3_per_formula_unit": 18.2, "static_permittivity_tensor": [[7.92, 0, 0], [0, 7.92, 0], [0, 0, 7.31]], "electronic_permittivity_tensor": [[5.14, 0, 0], [0, 5.14, 0], [0, 0, 5.17]], "born_charges_e": [{"site": "Zn", "mean": 2.03, "tensor": [[2.12, 0.19, 0], [-0.19, 2.12, 0], [0, 0, 1.85]]}, {"site": "Al", "mean": 2.67, "tensor": [[2.77, -0.37, 0], [0.37, 2.77, 0], [0, 0, 2.49]]}, {"site": "B", "mean": 1.84, "tensor": [[1.8, 0.01, 0], [-0.01, 1.8, 0], [0, 0, 1.92]]}, {"site": "S", "mean": -1.64, "tensor": [[-1.58, -0.16, -0.29], [-0.25, -1.76, 0.52], [-0.31, 0.42, -1.56]]}], "infrared_active_frequencies_cm-1": [126, 140, 211, 283, 325, 344, 446, 458, 592, 649], "permittivity_that_each_adds": [0.63, 0.05, 0.27, 0.17, 0.2, 0.2, 0.46, 0.15, 0.15, 0.3], "other_optical_frequencies_cm-1": [245, 332, 415], "highest_polar_longitudinal_frequency_cm-1": 681}, "structure": {"cell": {"a": 5.352, "c": 9.155}, "sites": [["Zn", "2a", 0, 0, 0], ["Al", "2b", 0, 0, 0.5], ["B", "2c", 0, 0.5, 0.25], ["S", "8g", 0.213, 0.2765, 0.36]], "relaxed_in": "r²SCAN", "starting_structure": "a calculated one, made by putting other elements into a structure from the Materials Project or the Crystallography Open Database and relaxing it with the learned potential PET-OMat"}, "ground_state": {"method": "r²SCAN", "program": "dft", "energy_above_hull_meV_per_atom": 28, "magnetic_order": "none"}, "notes_on_the_results": {"notes": ["The k-mesh may be coarse for the vibrations. It wasn't refined further, since a small error in their forces would change the static permittivity by under 4%.", "Of the 2.57 that the ions add to the mean permittivity, 0.63 comes from the vibration at 126 cm⁻¹ (kinetic energy 60% S and 35% Zn), 0.46 from that at 446 cm⁻¹ (53% S and 47% Al) and 0.30 from that at 649 cm⁻¹ (86% B and 13% S). The polar vibrations' mean frequency, weighted by what each adds and taken over inverse squares, is 210 cm⁻¹.", "The lowest optical vibration's kinetic energy is 60% S and 35% Zn, and the highest one's 86% B and 13% S."]}, "run_times": {"this_property": ["r²SCAN DFPT Γ-point phonons, permittivity and Born charges with their ground state (7 atoms, 75 k-points, further k-points of its own for the field's response): 27 s on 4 vCPUs (Intel Xeon 6975P-C)."]}}